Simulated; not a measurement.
{"formula": "NiRhZn2", "space_group": "Fm-3m", "property": "relaxed structure and formation energy", "method": {"name": "r²SCAN", "program": "dft", "known_error": "On alloys and other crystals with few anions or none in our tests, it missed measured formation enthalpies by 0.05 eV per atom and volumes by 1.5% on average. Its competing phases and elements may have used any of our builds. Put on one zero, their energies agreed within 0.13 meV per atom in nine of ten, but about one magnetic run in fifty ended in another state."}, "notes": ["A learned potential took the relaxation's first steps, and DFT finished it. No distortion of lower symmetry was looked for, except any that an order of spins or orbitals brings, so the crystal may be unstable against one.", "The hull is built from a list of measured and predicted phases of these elements, in the same method. Most of those were relaxed by a learned potential and then loosely by DFT, which in a few left the potential's cell as it was.", "In our tests the cohesive energies of 22 transition metals missed by 0.4 eV per atom on average, and a compound carries its elements' errors in proportion.", "The states at the Fermi level are averaged over about 0.1 eV.", "The formation energy is relative to ferromagnetic fcc Ni, fcc Rh and hcp Zn.", "Our list of phases has no other structure of this formula, so none was compared.", "The relaxed crystal is itself among the listed phases, one from the Materials Project."], "structure": {"cell": {"a": 5.846}, "sites": [["Ni", "4a", 0, 0, 0], ["Rh", "4b", 0.5, 0.5, 0.5], ["Zn", "8c", 0.25, 0.25, 0.25]], "relaxed_in": "r²SCAN", "before_relaxation": {"source": "a calculated one from the Open Quantum Materials Database", "space_group": "Fm-3m", "cell": {"a": 5.915}, "sites": [["Ni", "4a", 0, 0, 0], ["Rh", "4b", 0.5, 0.5, 0.5], ["Zn", "8c", 0.25, 0.25, 0.25]]}}, "values": {"formation_energy_eV_per_atom": -0.37, "energy_above_hull_meV_per_atom": 0, "cohesive_energy_eV_per_atom": 3.63, "band_gap_eV": 0.0, "states_at_fermi_level_per_eV_per_atom": 0.37, "unenhanced_sommerfeld_coefficient_mJ_per_K2_per_mol_of_atoms": 0.87, "density_g_per_cm3": 9.72, "volume_Å3_per_atom": 12.49, "magnetic_order": "none", "dimensions_of_bonding": 3, "is_polar": false, "nearest_neighbours_Å": {"Ni–Zn": 2.53, "Rh–Zn": 2.53}, "neighbours": {"Ni": "8 Zn at 2.53 Å and 6 Rh at 2.92 Å", "Rh": "8 Zn at 2.53 Å and 6 Ni at 2.92 Å", "Zn": "4 Rh at 2.53 Å, 4 Ni at 2.53 Å and 6 Zn at 2.92 Å"}, "lowest_mixture_of_other_formulas": [{"formula": "Ni2RhZn3", "space_group": "Cmmm", "share_of_atoms": 0.5, "formation_energy_eV_per_atom": -0.332, "structure_is_from": "Alexandria"}, {"formula": "NiRh2Zn3", "space_group": "P-3m1", "share_of_atoms": 0.5, "formation_energy_eV_per_atom": -0.393, "structure_is_from": "Alexandria"}], "energy_above_that_mixture_meV_per_atom": -7}, "notes_on_the_results": {"notes": ["No lower state came from starting with parallel or opposed spins."]}, "run_times": {"relaxation_and_ground_state": ["The learned potential PET-OMat, first guess at the structure, which DFT may not use (4 atoms): 8 s on 4 vCPUs (AMD EPYC).", "r²SCAN single point, 8 runs: from 2 s (4 atoms, 9×9×9 k-mesh, light settings) to 24 s (8 atoms, 432 k-points, spin-polarised, light settings) on 4 vCPUs, summing to 55 s.", "r²SCAN relaxation, 2 runs (4 atoms, 4 steps): 5 s (9×9×9 k-mesh) and 7 s (16×16×16 k-mesh) on 4 vCPUs (AMD EPYC).", "r²SCAN single point with band energies (4 atoms, 1,024 k-points, bands at 145 k-points): 6 s on 4 vCPUs (AMD EPYC).", "Together these used 5.4 vCPU-minutes."]}}